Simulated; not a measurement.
{"formula": "MgZn7O8", "space_group": "P3m1", "property": "effective masses", "method": {"name": "r²SCAN without spin–orbit coupling or phonons, as the bare bands' conductivity masses, averaged over each edge's carriers at 300 K", "program": "The DFT code and BoltzTraP2 26.3.1"}, "notes": ["A carrier's mass is the harmonic mean over directions.", "The distance to the next band is the least at one k-point, among the states within 0.1 eV of the edge.", "The calculated cell is nearly 4 copies of a smaller one. That folds the bands, so the next band can be the same one, brought from another wavevector.", "The remaining notes are on the crystal's structure and ground state.", "The gap of an oxide of Zn, Cd, In or tetravalent Sn in r²SCAN is often half the real one."], "caution": "Some of these results are doubtful; see the notes after them.", "values": {"electron_mass_mₑ": 0.24, "electron_masses_by_direction_mₑ": {"in the ab plane": 0.24, "along c": 0.24}, "electron_density_of_states_mass_mₑ": 0.23, "effective_density_of_conduction_states_at_300_K_per_cm3": 2.7e+18, "distance_to_the_next_conduction_band_eV": 4.42, "hole_mass_mₑ": 2.0, "hole_masses_by_direction_mₑ": {"in the ab plane": 1.8, "along c": 3.0}, "hole_density_of_states_mass_mₑ": 3.2, "effective_density_of_valence_states_at_300_K_per_cm3": 1.4e+20, "distance_to_the_next_valence_band_eV": 0.0}, "structure": {"cell": {"a": 6.479, "c": 5.198}, "sites": [["Mg", "1a", 0, 0, 0], ["Zn", "1b", "1/3", "2/3", 0.4987], ["Zn", "3d", 0.5007, 0.4993, 0.9979], ["Zn", "3d", 0.8332, 0.1668, 0.5005], ["O", "1a", 0, 0, 0.3794], ["O", "1b", "1/3", "2/3", 0.8801], ["O", "3d", 0.5001, 0.4999, 0.3797], ["O", "3d", 0.8342, 0.1658, 0.881]], "relaxed_in": "r²SCAN", "starting_structure": "a calculated one from the Materials Project"}, "ground_state": {"method": "r²SCAN", "program": "dft", "energy_above_hull_meV_per_atom": 12, "magnetic_order": "none"}, "notes_on_the_results": {"notes": ["Two bands meet at the valence top.", "The gap of these bands, 1.54 eV, is well under HSE06's with spin–orbit coupling, 2.80, so a light band's mass is probably too light."], "on_the_method": {"known_error": "These bands' gap is far from HSE06's, which our tests don't cover, and a light band's mass can then be off by a factor of two or more."}}, "run_times": {"this_property": ["r²SCAN single point with band energies, 3 runs (16 atoms, 60 k-points): from 22 s (bands at 54 k-points) to 37 s (bands at 60 k-points) on 4 vCPUs, summing to 93 s.", "r²SCAN single point with band energies, 3 runs (16 atoms, 60 k-points): from 8 s (bands at 123 k-points) to 60 s (bands at 320 k-points) on 16 vCPUs (AMD EPYC), summing to 1.9 min.", "BoltzTraP2, band interpolation and Boltzmann transport (16 atoms, 5 bands, 264 irreducible k-points): 21 s on 4 vCPUs (AMD EPYC).", "Together these used 38 vCPU-minutes."]}}